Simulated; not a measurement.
{"formula": "MgCo2F6", "space_group": "R3", "property": "infrared spectrum", "method": {"name": "r²SCAN+U (U = 2.3 eV on Co), from the harmonic vibrations at Γ and the Born charges, with those charges from Berry phases, and with the electronic permittivity in PBEsol+U (U = 3.32 eV on Co)", "program": "dft", "known_error": "In our tests of r²SCAN on 200 measured infrared and Raman lines of 41 crystals, half of the frequencies were within 1.6% and nine in ten within 7%, soft ones worst, but no intensity was compared with a measurement; none of those tests was on a magnet."}, "notes": ["By symmetry, the optical modes are 8A + 8E, seen in both Raman and infrared spectra.", "Only a few kinds of bond are examined in naming a mode's motion, so it may also stretch others.", "The lines are at their harmonic, transverse frequencies. Stability away from Γ wasn't calculated. Intensities are areas, averaged over directions and for a mole of the formula as it's written. A relative one has the largest as 100. Brackets give the direction of the field that is absorbed. Only the main shares of the kinetic energy are given.", "The remaining notes are on the crystal's structure and ground state.", "In our tests on five chlorides and bromides, the gap in r²SCAN with a U was up to 1.5 eV too narrow. We have tested no fluoride, whose gap may be several eV too narrow.", "r²SCAN+U can choose the wrong magnetic order, or give one to a crystal that really has none."], "caution": "Some of these results are doubtful; see the notes after them.", "structure": {"cell": {"a": 5.224, "c": 13.947}, "sites": [["Mg", "3a", 0, 0, 0], ["Co", "3a", 0, 0, 0.3029], ["Co", "3a", 0, 0, 0.5052], ["F", "9b", 0.0275, 0.3444, 0.5808], ["F", "9b", 0.0648, 0.7131, 0.0706]], "relaxed_in": "r²SCAN+U (U = 2.3 eV on Co)", "starting_structure": "a calculated one from the Alexandria database"}, "values": {"infrared_active_lines": 16, "strongest_line_cm-1": 395, "its_intensity_km_per_mol": 683, "total_intensity_km_per_mol": 2119, "highest_polar_longitudinal_frequency_cm-1": 552, "lines": [{"frequency_cm-1": 153, "symmetry": "E (⊥ c)", "relative_intensity": 0, "raman_active": true, "kinetic_energy": "F 94%"}, {"frequency_cm-1": 184, "symmetry": "A (∥ c)", "relative_intensity": 10, "raman_active": true, "kinetic_energy": "Co 49%, F 35%, Mg 16%"}, {"frequency_cm-1": 199, "symmetry": "E (⊥ c)", "relative_intensity": 0, "raman_active": true, "kinetic_energy": "Co 74%, F 24%"}, {"frequency_cm-1": 202, "symmetry": "A (∥ c)", "relative_intensity": 8, "raman_active": true, "kinetic_energy": "F 78%"}, {"frequency_cm-1": 214, "symmetry": "A (∥ c)", "relative_intensity": 6, "raman_active": true, "kinetic_energy": "F 62%, Co 37%"}, {"frequency_cm-1": 229, "symmetry": "E (⊥ c)", "relative_intensity": 15, "raman_active": true, "kinetic_energy": "F 88%"}, {"frequency_cm-1": 271, "symmetry": "E (⊥ c)", "relative_intensity": 8, "raman_active": true, "kinetic_energy": "F 76%, Co 15%"}, {"frequency_cm-1": 293, "symmetry": "A (∥ c)", "relative_intensity": 15, "raman_active": true, "kinetic_energy": "F 65%, Co 27%", "motion": "stretches Co–F"}, {"frequency_cm-1": 306, "symmetry": "E (⊥ c)", "relative_intensity": 9, "raman_active": true, "kinetic_energy": "F 88%", "motion": "stretches Co–F"}, {"frequency_cm-1": 348, "symmetry": "E (⊥ c)", "relative_intensity": 14, "raman_active": true, "kinetic_energy": "F 52%, Co 32%, Mg 16%", "motion": "stretches Co–F"}, {"frequency_cm-1": 364, "symmetry": "A (∥ c)", "relative_intensity": 9, "raman_active": true, "kinetic_energy": "F 70%, Co 25%", "motion": "stretches Co–F"}, {"frequency_cm-1": 382, "symmetry": "A (∥ c)", "relative_intensity": 34, "raman_active": true, "kinetic_energy": "F 58%, Mg 38%", "motion": "stretches Mg–F"}, {"frequency_cm-1": 395, "symmetry": "E (⊥ c)", "relative_intensity": 100, "raman_active": true, "kinetic_energy": "F 65%, Mg 23%", "motion": "stretches Co–F"}, {"frequency_cm-1": 452, "symmetry": "A (∥ c)", "relative_intensity": 20, "raman_active": true, "kinetic_energy": "F 90%", "motion": "stretches Co–F"}, {"frequency_cm-1": 459, "symmetry": "E (⊥ c)", "relative_intensity": 59, "raman_active": true, "kinetic_energy": "F 69%, Mg 27%", "motion": "stretches Mg–F and Co–F"}, {"frequency_cm-1": 493, "symmetry": "A (∥ c)", "relative_intensity": 0, "raman_active": true, "kinetic_energy": "F 98%", "motion": "stretches Co–F"}]}, "ground_state": {"method": "r²SCAN+U", "program": "dft", "energy_above_hull_meV_per_atom": 90, "magnetic_order": "antiferromagnetic"}, "notes_on_the_results": {"notes": ["Those differ slightly, which adds to the error of any difference between the runs, and can by itself fail a check.", "HSE06 gave no electronic permittivity. In HSE06 this magnet came out with no gap, or almost none. Its states weren't searched in that functional, so that needn't be the lowest. So PBEsol stood in for HSE06, with a U of 3.32 eV on Co. In our tests PBEsol+U's value was 8 to 34% above HSE06's in seven magnets, and 81% in one with a narrow gap, so it doesn't compare well with another crystal's in HSE06.", "The Born charges, as means over directions and each element's atoms, are 2.07 for Mg, 2.15 for Co and −1.06 for F. A line's dipole needn't follow from the mean Born charges, since their principal values run from −1.54 to −0.65 for F."]}, "run_times": {"this_property": ["r²SCAN+U finite-difference Γ-point phonons with their ground state (18 atoms, 49 k-points, spin-polarised): 12 min on 16 vCPUs (Intel Xeon).", "r²SCAN+U single point with Berry-phase polarisation, 19 runs (18 atoms, 5×5×5 k-mesh, spin-polarised): 17 to 75 s each on 16 vCPUs, summing to 15 min.", "HSE06 single point (18 atoms, 16 k-points, spin-polarised): 4.7 min on 16 vCPUs (Intel Xeon).", "PBEsol+U single point (18 atoms, 49 k-points, spin-polarised): 36 s on 4 vCPUs (Intel Xeon).", "PBEsol+U search for the lowest filling of the orbitals, 2 runs (18 atoms, 16 k-points, spin-polarised, light settings): 7 to 38 s each on 4 vCPUs (Intel Xeon).", "PBEsol+U single point, 3 runs (18 atoms, spin-polarised): from 10 s (32 k-points, light settings) to 14 s (49 k-points) on 4 vCPUs (Intel Xeon), summing to 35 s.", "PBEsol+U single point (18 atoms, 196 k-points, spin-polarised): 12 s on 16 vCPUs (Intel Xeon).", "PBEsol+U single point with band energies, 2 runs (18 atoms, 196 k-points, spin-polarised): 18 s (bands at 47 k-points) and 18 s (bands at 10 k-points) on 16 vCPUs (Intel Xeon).", "PBEsol+U DFPT permittivity and Born charges with their ground state (18 atoms, 49 k-points, spin-polarised): 5.5 min on 16 vCPUs (Intel Xeon).", "Together these used 10 vCPU-hours."]}}